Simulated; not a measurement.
{"formula": "La3RuPd2", "space_group": "P4/mmm", "property": "Bader charges", "method": {"name": "r²SCAN, with Bader's analysis of the density", "program": "our DFT code", "known_error": "In our tests on over 100 crystals, our DFT code's and VASP's mean charges of an element differed by 0.01 e in the median, and by about 0.3 e at most, in perchlorates, where our DFT code's match a calculation with all the electrons."}, "notes": ["Sites are numbered by element in the order of the structure's list, and are given only where an element's atoms differ by 0.05 e or more.", "A Bader charge is not an oxidation state: in a salt it's usually smaller, and in an alloy it also counts how the atoms share the space.", "Our own script averages the atoms' charges, and gives any maximum of the density on a bond between two like atoms of a non-metal or metalloid to those atoms.", "Electrons between the atoms, as in an electride, count as an atom's unless the density has a maximum there."], "structure": {"cell": {"a": 3.585, "c": 11.148}, "sites": [["La", "1a", 0, 0, 0], ["La", "2g", 0, 0, 0.3426], ["Ru", "1d", 0.5, 0.5, 0.5], ["Pd", "2h", 0.5, 0.5, 0.1641]], "relaxed_in": "r²SCAN", "starting_structure": "a calculated one from the Alexandria database"}, "values": {"mean_charges_e": {"La": 1.32, "Ru": -1.43, "Pd": -1.27}, "charges_of_unlike_sites_e": {"La1": 1.4, "La2": 1.28}, "mean_basin_volumes_Å3": {"La": 21.7, "Ru": 25.8, "Pd": 26.2}}, "ground_state": {"method": "r²SCAN", "program": "our DFT code", "energy_above_hull_meV_per_atom": 59, "magnetic_order": "none"}, "run_times": {"this_property": ["Our DFT code, r²SCAN single point with Bader charges (6 atoms, 588 k-points): 18 s on 4 vCPUs (AMD EPYC)."]}}